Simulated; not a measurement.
{"step": "RhF6* + H* → RhF5* + HF*", "covered_by": "H*, 20 in the cell, or 12.6 a nm²", "face": "MnP-type RhSi(011)", "about": "Part of a network of reactions for the thermal atomic layer deposition of RhSi on itself. The slab was cut from the crystal at rev-vdW-DF2's lattice (a = 5.570, b = 3.107, c = 6.393 Å), and is 7.0 Å thick, with its lowest 50% of atoms held and Si outermost. In rev-vdW-DF2 it had the lowest surface energy of 38 endings of 9 low-index faces that aren't polar, each in its smallest cell, at chemical potentials midway between those of the film's equilibria with its two neighbouring solids. In rev-vdW-DF2's tests of this slab with Cl, CO and an adatom, a finer k-mesh than the energies' moved an energy of adsorption by up to 0.02 eV (1.2%), and more held layers by 0.05 eV (3.8%), where the percentages are of those energies' mean size. The film is taken to be this form of the crystal, though it may grow in another, or be amorphous.", "method": "Plane-wave PAW DFT in our DFT code. rev-vdW-DF2 made the structures and vibrations, from starts that learned potentials proposed, and r²SCAN+rVV10, optB88-vdW and RPBE are single points on those structures. optB88-vdW is close kin to rev-vdW-DF2, so their agreement shows little. RPBE has no dispersion, so it binds large fragments too weakly, to the slab and to each other. A star marks what is adsorbed. Energies are electronic, with no zero-point energy unless they say so. PET-MAD ran with D3 dispersion. The slab is Rh48Si48, with its lowest 48 atoms held, in a cell of 1.58 nm² by 25 Å, with a dipole correction. Its k-mesh is 2×2 shifted for structures and 2×2 shifted for energies, which are extrapolated from a Gaussian smearing of 0.2 eV. Each energy had a search for lower electronic states. rev-vdW-DF2's also tested for a magnet, and the other methods have spin only where it found one. In a bond or a structure the slab's atoms are marked (s) and the layer's (l), and z is from the slab's highest atom under the layer alone. Atoms count as bonded within 1.22 times the sum of their covalent radii plus 0.1 Å, and hollows of different stacking aren't told apart. Wavenumbers are with the slab held still, so by the reduced mass the stretch of a bond to one of its atoms is too low, by up to about half where that atom is much the lighter. The layer is held still too, so the stretch of a heavy atom's bond to one of its light atoms can be several times too low. The layer's copies are spectators, and whatever the equation names is added to them. Every structure has that same count, which stay whole on the slab but are arranged anew, and its energy is taken against the layer alone, as its own search arranged it, which needn't be the lowest way. What is added can squeeze the spectators into the rest of a small cell, which can cost more than on a wide face at this coverage. Only a metal atom that is added, bare or in a complex, may bond to spectators, and not if one of its ligands is their like. Any other bond to one counts as another species, and so as another step. Whether such a layer would form, or last at a process's temperature, isn't tested here. Each reactant and product is at its lowest found, in a cell of its own with the whole layer. But RhF6* was sought by landing the free molecule, so a lower form may lie behind a barrier. A path may pass through such a form, and the values still count from the given one.", "the_layer_alone_in_rev-vdW-DF2": {"copies_by_their_bonds": {"H to 1 Rh": 12, "H to 1 Si": 8}}, "search": "The learned potential PET-MAD began 36 scans and 80 guesses with the bonds half made, and refined the lowest. DFT tried 1 of its lowest paths, and a lower one may exist. Moves between sites, of the spectators too, are taken to be faster than the step.", "known_errors": ["Against 15 barriers of small molecules on Ru, Rh, Ir and NiAl, derived from measurements (three are those of functionals that match molecular beams, one of them RPBE), the mean absolute error was 0.41 eV (46% of the mean size) in rev-vdW-DF2, 0.50 (55%) in r²SCAN+rVV10, 0.35 (39%) in optB88-vdW and 0.16 (18%) in RPBE. On average rev-vdW-DF2 put the 7 from the gas 0.56 eV (77%) too low, the 5 splittings on the surface 0.29 eV (31%) too low and the 3 recombinations 0.28 eV (22%) too high. In rev-vdW-DF2, 29 differences between them of over 0.2 eV (0.87 on average) were 58% off, and 86% had the right sign. So rev-vdW-DF2 missed our pass mark (0.2 eV and 25%, with differences under 50% off and 85% right in sign). RPBE met it. Trends between faces are barely tested. No measured case had a halogen, a precursor or a large ligand, or was on Mo or a silicide.", "In all 26 whole reactions that were checked against tabulated enthalpies (of metal halides, carbonyls and RuO₄), all four methods put the way from the gaseous precursor to the film too far uphill, by a mean 1.6 to 1.9 eV a molecule (47% to 57% of the mean size). Their spread doesn't show this error, and how it's shared among the steps is unknown.", "That check is of clean faces. Among spectators only two values were checked, water's binding among O on Ru and CO's barrier to burning among O on Rh (with 0.44 of a layer, against the measured 0.5), and the mean absolute error was 0.18 eV (20% of the mean size) in rev-vdW-DF2, 0.33 (37%) in r²SCAN+rVV10, 0.18 (21%) in optB88-vdW and 0.27 (30%) in RPBE. These are too few for a pass.", "A lower arrangement may exist. A fragment that is no step's reactant has seldom had such a start.", "Of 161 random states and tops on covered faces, a search twice as long from another seed found one lower by over 0.1 eV for 29 (18%), by 1.12 eV at most, and only a higher one for 25. It found one for 1 of the 2 that had none.", "In 14 random cases with no spin in the narrower cells, VASP's r²SCAN+rVV10 gave the saddles' heights over their two ends within 0.008 eV of this program's on average (1.0% of their mean size), and 0.04 eV at worst."], "outcome": "On the lowest proposed path DFT couldn't converge this step's saddle, so the barrier is only an estimate, which may be too high or too low. The top is no stationary point: DFT relaxed it with its reacting coordinates held where PET-MAD's path was highest, and with springs on any other bond within the adsorbate that was about to part. ", "in_rev-vdW-DF2": {"apart": {"RhF6*": "F to 1 Si (×2); F to 1 Rh", "H*": "H to 1 Rh"}, "at_the_top": {"bonds_to_the_slab_Å": {"F2–Rh(s)": [2.31], "F5–Si(s)": [1.69], "F6–Si(s)": [1.69], "F7–Rh(s)": [2.31], "H8–Rh(s)": [1.71], "H8–Si(s)": [1.88]}, "own_bonds_Å": {"Rh1–F2": 1.96, "Rh1–F3": 1.89, "Rh1–F4": 1.87, "Rh1–F5": 2.2, "Rh1–F7": 2.0}, "bader_charge_e": -2.18, "bader_charges_e": {"Rh1": 1.55, "F2": -0.57, "F3": -0.55, "F4": -0.52, "F5": -0.82, "F6": -0.8, "F7": -0.64, "H8": 0.16}, "work_function_eV": {"the_layer_alone": 5.13, "with_it": 6.09}, "moment_of_the_cell_μB": 0.62, "wavenumbers_cm-1": "41 43 57 63 81 94 105 126 151 159 190 209 220 259 292 307 397 437 466 493 591 602 1094 1183", "to_the_nearest_spectators_Å": ["H8–H(l) 1.93", "F2–H(l) 2.17", "F7–H(l) 2.23"]}}, "notes": ["The clean face's top is no saddle."], "doubts": ["Some of these results are doubtful; see the notes after them."], "notes_on_the_results": {"doubts": ["On PET-MAD 8 of 56 starts of RhF6* broke up, so it may split where it reaches the slab, as most of those starts put it in a ready hole in the layer. Its state is only the lowest that stayed whole.", "On PET-MAD 75 of 112 starts of RhF6* on the clean face broke up, so it may split as it lands. Its state is only the lowest that stayed whole."]}, "run_times": ["a search for a fragment's layers with the learned potential PET-MAD (134 atoms): 4,256 s on 16 vCPUs (AMD EPYC).", "anneals by molecular dynamics, and relaxations with a learned potential, and not DFT (116 atoms): 100 s on one shared H100.", "relaxations with a learned potential, and not DFT (116 atoms): 1 s on one shared H100.", "rev-vdW-DF2 relaxation of a slab in our DFT code, 5 runs (116 atoms): 66 to 253 s each on 16 vCPUs (AMD EPYC, Intel Xeon).", "rev-vdW-DF2 single point on a slab in our DFT code, with a search for lower electronic states, 4 runs (116 to 124 atoms): 105 to 1,258 s each on 16 vCPUs (AMD EPYC, Intel Xeon).", "a search for a fragment's poses with the learned potential PET-MAD (103 atoms): 1,405 s on 16 vCPUs (AMD EPYC).", "a search for a step's saddles with the learned potential PET-MAD, 2 runs (104 to 124 atoms): 3,612 to 7,071 s each on 16 vCPUs (AMD EPYC, Intel Xeon).", "a search for a fragment's poses among spectators with the learned potential PET-MAD (123 atoms): 474 s on 16 vCPUs (Intel Xeon).", "rev-vdW-DF2 search for a saddle and its ends in our DFT code, with the learned potential PET-MAD choosing the steps (124 atoms): 20,564 s on 16 vCPUs (Intel Xeon).", "r²SCAN+rVV10 single point on a slab in our DFT code, with a search for lower electronic states, 2 runs (116 to 124 atoms): 126 to 1,642 s each on 16 vCPUs (AMD EPYC, Intel Xeon).", "optB88-vdW single point on a slab in our DFT code, with a search for lower electronic states, 2 runs (116 to 124 atoms): 157 to 578 s each on 16 vCPUs (Intel Xeon).", "RPBE single point on a slab in our DFT code, with a search for lower electronic states, 2 runs (116 to 124 atoms): 32 to 413 s each on 16 vCPUs (AMD EPYC, Intel Xeon).", "rev-vdW-DF2 force constants of an adsorbate by finite differences in our DFT code, 2 runs (124 atoms): 1,241 to 1,813 s each on 16 vCPUs (Intel Xeon)."]}